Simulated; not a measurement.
{"fragment": "Mo(CO)4", "formula": "MoC4O4", "face": "Mo₅Si₃(110)", "about": "Part of a network of reactions for the thermal atomic layer deposition of Mo5Si3 on itself. The slab was cut from the crystal at rev-vdW-DF2's lattice (a = 9.661, c = 4.905 Å), and is 6.8 Å thick, with its lowest 39% of atoms held and Si outermost. In rev-vdW-DF2 it had the lowest surface energy of 18 endings of 3 low-index faces that aren't polar, each in its smallest cell, at chemical potentials midway between those of the film's equilibria with its two neighbouring solids. In rev-vdW-DF2's tests of this slab with Cl, CO and an adatom, a finer k-mesh than the energies' moved an energy of adsorption by up to 0.01 eV (0.7%), a wider cell (where the site was the same) by 0.010 eV (0.5%), and more held layers by 0.11 eV (5.8%), where the percentages are of those energies' mean size.", "method": "Plane-wave PAW DFT. rev-vdW-DF2 made the structures and vibrations, from starts that learned potentials proposed, and r²SCAN+rVV10, optB88-vdW and RPBE are single points on those structures. optB88-vdW is close kin to rev-vdW-DF2, so their agreement shows little, and RPBE has no dispersion, so it binds large fragments too weakly. A star marks what is adsorbed. Each fragment is alone in its cell on a clean face, where a film that grows is crowded and rough. Energies are electronic, with no zero-point energy unless they say so. The slab is Mo30Si24, with its lowest 21 atoms held, in a cell of 1.01 nm² by 25 Å, with a dipole correction. Its k-mesh is 2×2 shifted for structures and 3×3 for energies, which are extrapolated from a Gaussian smearing of 0.2 eV. Each energy had a search for lower electronic states. rev-vdW-DF2's also tested for a magnet, and the other methods have spin only where it found one. Free molecules and solids were relaxed in rev-vdW-DF2 too, in cells and meshes of their own, and each method has one cutoff for them and the slab. Atoms count as bonded within 1.22 times the sum of their covalent radii plus 0.1 Å, and hollows of different stacking aren't told apart. Wavenumbers are with the slab held still, so by the reduced mass the stretch of a bond to one of its atoms is too low, by up to about half where that atom is much the lighter.", "search": "The learned potential PET-MAD relaxed 112 starts, which were made by docking it at random sites. It then tried 96 changes to the lowest. Another learned potential relaxed 144 more starts. DFT relaxed 5 of the proposed structures.", "known_errors": ["Against 9 binding energies of H, O and small molecules on Ru, Rh and Ir, derived from measurements, the mean absolute error was 0.33 eV (29% of the mean size) in rev-vdW-DF2, 0.49 (43%) in r²SCAN+rVV10, 0.33 (29%) in optB88-vdW and 0.29 (25%) in RPBE. In rev-vdW-DF2, all of them were too strong. RPBE's error is mostly that of NH₃ and two alkanes, which it binds too weakly or not at all. In rev-vdW-DF2, 7 differences between them of over 0.2 eV (0.61 on average) were 25% off, and 100% had the right sign. So rev-vdW-DF2 missed our pass mark (0.2 eV and 25%, with differences under 50% off and 85% right in sign). Trends between faces are barely tested. No measured case had a halogen, a precursor or a large ligand, or was on Mo or a compound.", "In all 26 whole reactions that were checked against tabulated enthalpies (of metal halides, carbonyls and RuO₄), all four methods put the way from the gaseous precursor to the film too far uphill, by a mean 1.6 to 1.9 eV a molecule (47% to 57% of the mean size). Their spread doesn't show this error, and how it's shared among the steps is unknown.", "A random 75 early fragments were searched again, about three times as hard and from another seed. In rev-vdW-DF2 that found a state over 0.1 eV lower (3% of a mean formation energy) in 6 of them, by at most 0.8 eV. The larger ones among them had had about 50 to 65 starts on PET-MAD, where later ones have 112."], "first_starts_that_became_something_else_on_PET-MAD": {"Mo(CO)3* + CO*": 23, "MoC(CO)3* + O*": 3, "MoOC(CO)3*": 1}, "formation_energy_eV": {"reaction": "Mo(solid) + 4 CH4(g) + 4 H2O(g) → Mo(CO)4* + 12 H2(g)", "rev-vdW-DF2": 5.65, "r²SCAN+rVV10": 6.6, "optB88-vdW": 5.38, "RPBE": 7.44, "range": "2.06 eV, 33% of their mean size (1.22 eV without RPBE)", "signs": "agree"}, "in_rev-vdW-DF2": {"bonded": "Mo to 3 Mo and 3 Si; C to 2 Mo (×2); O to 1 Mo (×2)", "bonds_to_the_slab_Å": {"Mo1–Si(s)": [2.54, 2.63, 2.63], "Mo1–Mo(s)": [3.08, 3.08, 3.17], "C2–Mo(s)": [2.08, 2.41], "O3–Mo(s)": [2.2], "C4–Mo(s)": [2.08, 2.41], "O5–Mo(s)": [2.2]}, "own_bonds_Å": {"Mo1–C2": 2.21, "C2–O3": 1.25, "Mo1–C4": 2.21, "C4–O5": 1.25, "Mo1–C6": 2.0, "C6–O7": 1.15, "Mo1–C8": 2.03, "C8–O9": 1.16}, "bader_charge_e": -1.24, "bader_charges_e": {"Mo1": 1.0, "C2": 0.25, "O3": -1.11, "C4": 0.25, "O5": -1.11, "C6": 0.9, "O7": -1.09, "C8": 0.77, "O9": -1.1}, "work_function_eV": {"clean": 4.92, "with_it": 5.54}, "d_band_centre_of_the_bonded_atoms_when_clean_eV": -0.34, "largest_move_of_a_slab_atom_Å": 0.22, "wavenumbers_cm-1": "48 56 73 90 124 140 157 168 174 305 322 338 348 372 373 393 407 433 443 448 505 528 540 1397 1398 1943 2004", "poses_and_their_eV_above_it_on_the_structures_mesh": [["Mo to 3 Mo and 3 Si; C to 2 Mo (×2); O to 1 Mo (×2)", 0.0], ["Mo to 1 Mo and 2 Si; C to 2 Mo", 0.29], ["Mo to 1 Mo and 2 Si; C to 2 Mo; O to 1 Mo", 0.36]], "structure_Å": "Mo1 0.00 0.00 0.97; C2 0.57 -2.12 0.75; O3 0.18 -3.21 1.22; C4 -2.16 0.42 0.75; O5 -3.22 -0.05 1.22; C6 -0.86 -0.92 2.53; O7 -1.36 -1.46 3.41; C8 0.89 0.95 2.52; O9 1.36 1.46 3.45; Mo(s) 0.72 0.77 -2.01; Si(s) -1.01 -1.09 -1.09; Mo(s) -1.82 1.62 -0.91; Mo(s) 1.75 -1.69 -0.91; Si(s) 2.35 0.74 0.04; Si(s) 0.57 2.40 0.04; Mo(s) -0.07 -3.76 -0.89; Mo(s) -3.74 -0.35 -0.89"}, "run_times": ["a search for a fragment's poses with the learned potential PET-MAD (63 atoms): 647 s on 16 vCPUs (AMD EPYC).", "relaxations with a learned potential, and not DFT (63 atoms): 61 s on one shared H100.", "rev-vdW-DF2 relaxation of a slab, 6 runs (54 to 63 atoms): 20 to 603 s each on 16 vCPUs (AMD EPYC, Intel Xeon).", "rev-vdW-DF2 single point on a slab, with a search for lower electronic states, 3 runs (54 to 63 atoms): 17 to 246 s each on 16 vCPUs (AMD EPYC, Intel Xeon).", "r²SCAN+rVV10 single point on a slab, with a search for lower electronic states, 2 runs (54 to 63 atoms): 51 to 103 s each on 16 vCPUs (AMD EPYC).", "optB88-vdW single point on a slab, with a search for lower electronic states, 2 runs (54 to 63 atoms): 41 to 108 s each on 16 vCPUs (Intel Xeon).", "RPBE single point on a slab, with a search for lower electronic states, 2 runs (54 to 63 atoms): 33 to 41 s each on 16 vCPUs (AMD EPYC, Intel Xeon).", "rev-vdW-DF2 force constants of an adsorbate by finite differences in the DFT code, 2 runs (63 atoms): 654 to 693 s each on 16 vCPUs (Intel Xeon)."]}